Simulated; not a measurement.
{"formula": "Tl3Nd2PmSe6", "space_group": "C2/m", "property": "orbital make-up of the electronic states", "method": {"name": "r²SCAN+rVV10, with Löwdin's projections of the states", "program": "our DFT code", "known_error": "In our tests on 61 crystals, our DFT code and VASP agreed within 0.05 eV on a centre and 1 point on a share nine times in ten, but another choice of orbitals often changes a share by 10 to 60% of itself, and typically moves a centre by 0.1 eV, or by 0.3 for an early metal's d and 0.7 for a metal's p."}, "notes": ["Our DFT code projects the states on free atoms' orbitals, made orthogonal by Löwdin's method, and our own script averages over energy, so counts and shares are approximate.", "A shell's centre is the mean energy of the middle 80% of its filled states, over all its element's atoms, and its marks are the means around their 10% and 90% points. Its count includes its share of the bonds, so a formally empty shell has one too.", "Energies are from the valence-band top, and states are counted down to −17 eV. A shell may have gaps between its marks, so its centre is a mean and needn't be a level. Weight in a distant band can pull a mark far out, and the centre too.", "The shares of the highest filled and the lowest empty state are means over any states that are degenerate with them. Those within 0.3 eV can differ, since a flatter band nearby can outweigh that state.", "The rest of the states lies in shells that aren't named, such as most elements' outer s, or in no orbital, as between the atoms. Most metals' empty p shells aren't projected on, so their neighbours' counts and shares take in part of that weight.", "The d shells of Nd and Pm are wide enough to take in part of the neighbours' states, so their weight in the filled states can be too high.", "These states are calculated without spin–orbit coupling, which would split Se 4p and Tl 6p.", "The remaining notes are on the crystal's structure and ground state.", "Nd and Pm are calculated as trivalent, with their 4f electrons held in the core, so those moments and levels are left out. Their PAW files are pslibrary's, regenerated with an added f projector that was set by agreement with VASP.", "The gap in r²SCAN+rVV10 is typically 20 to 30% too narrow, by our tests.", "The ground state's values with spin–orbit coupling are our DFT code's without it, plus the changes that VASP finds in r²SCAN, since our DFT code can't add it with our PAW files that hold 4f electrons in the core."], "structure": {"cell": {"a": 7.39, "b": 12.8, "c": 8.055, "beta": 107.81}, "sites": [["Tl", "2a", 0, 0, 0], ["Tl", "4g", 0, 0.333, 0], ["Nd", "4h", 0, 0.1666, 0.5], ["Pm", "2d", 0, 0.5, 0.5], ["Se", "4i", 0.2396, 0, 0.7134], ["Se", "8j", 0.2368, 0.3342, 0.7129]], "relaxed_in": "r²SCAN+rVV10", "starting_structure": "a calculated one from the Alexandria database"}, "values": {"filled_shells": {"Tl 6s": {"electrons_per_atom": 1.9, "centre_eV": -4.83, "lower_mark_eV": -6.1, "upper_mark_eV": -1.4}, "Tl 6p": {"electrons_per_atom": 0.9, "centre_eV": null, "lower_mark_eV": null, "upper_mark_eV": -2.1}, "Nd 5d": {"electrons_per_atom": 1.8, "centre_eV": null, "lower_mark_eV": null, "upper_mark_eV": -1.7}, "Pm 5d": {"electrons_per_atom": 1.8, "centre_eV": null, "lower_mark_eV": null, "upper_mark_eV": -1.7}, "Se 4p": {"electrons_per_atom": 4.6, "centre_eV": -2.5, "lower_mark_eV": -4.1, "upper_mark_eV": -1.4}}, "shares_within_0.3_eV_of_the_valence_band_top_percent": {"Se 4p": 74, "Tl 6s": 21, "Nd 5d": 1, "Tl 6p": 1, "Pm 5d": 1, "the rest": 2}, "shares_within_0.3_eV_of_the_conduction_band_bottom_percent": {"Nd 5d": 54, "Pm 5d": 25, "Se 4p": 12, "Tl 6p": 1, "the rest": 8}, "shares_of_the_highest_filled_state_percent": {"Se 4p": 76, "Tl 6s": 22, "the rest": 2}, "shares_of_the_lowest_empty_state_percent": {"Nd 5d": 54, "Pm 5d": 25, "Se 4p": 11, "the rest": 9}}, "ground_state": {"method": "r²SCAN+rVV10", "program": "our DFT code", "energy_above_hull_meV_per_atom": 0, "magnetic_order_without_4f_moments": "none"}, "notes_on_the_results": {"notes": ["Part of Tl 6p lies far down, among the s bands, which pull its lower mark down to −12.7 eV, and can pull its centre too, which comes out at −4.60 eV, so neither is given as a value.", "Part of Nd 5d lies far down, among the s bands, which pull its lower mark down to −10.9 eV, and can pull its centre too, which comes out at −3.35 eV, so neither is given as a value.", "Part of Pm 5d lies far down, among the s bands, which pull its lower mark down to −10.9 eV, and can pull its centre too, which comes out at −3.35 eV, so neither is given as a value."]}, "run_times": {"this_property": ["Our DFT code, r²SCAN+rVV10 single point with density of states (12 atoms, 4×4×4 k-mesh, 648-point k-mesh for the density of states): 93 s on 16 vCPUs (Intel Xeon)."]}}